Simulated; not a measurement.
{"formula": "MoC", "space_group": "P6_3/mmc", "property": "the elastic constants, and the bulk, shear and Young's moduli", "method": {"name": "small strains, starting from the crystal as relaxed in AM05", "program": "VASP 6.6.1", "run_in": "AM05", "as_run": ["VASP strained the relaxed crystal, in AM05."], "in_general": "The cell is strained slightly along each independent direction, its atoms are relaxed, and the elastic constants are read from the stresses, in the ground state's own method and magnetic order. The moduli are Hill's means for a dense polycrystal at 0 K. They say how a perfect crystal gives at first, and nothing of when it yields or breaks. Our DFT code, VASP or ABINIT gives the forces and stresses, and our own scripts fit the constants to them. Outside our DFT code they also relax the atoms, and they correct VASP's stress for its cutoff."}, "notes": ["VASP strained the relaxed crystal, in AM05."], "values": {"bulk_modulus_in_GPa": 362, "shear_modulus_in_GPa": 151, "Young's_modulus_in_GPa": 397}, "structure": {"cell": {"a": 2.978, "c": 10.62}, "sites": [["Mo", "4f", "1/3", "2/3", 0.62], ["C", "2a", 0, 0, 0], ["C", "2c", "1/3", "2/3", 0.25]], "relaxed_in": "AM05", "starting_structure": "a calculated one from the Materials Project"}, "notes_on_the_results": {"notes": ["Elastic constants in GPa (atoms relaxed under strains of about 2%, x along a and y in the plane of a and b): C₁₁ = 547, C₁₂ = 174, C₁₃ = 337, C₃₃ = 510, C₄₄ = 194.", "A polycrystal, by Hill's mean: bulk modulus 362 GPa, shear modulus 151 GPa, Young's modulus 397 GPa, Poisson's ratio 0.32."]}, "run_times": {"this_calculation": ["The learned potential PET-OMat, finite-difference Hessian to precondition DFT's relaxation, 4 runs (8 atoms): 9 to 10 s each on 4 vCPUs (AMD EPYC), summing to 39 s.", "VASP, AM05 relaxation in a fixed cell for the elastic constants, 4 runs (8 atoms, 3,703 k-points): from 5.5 min to 41 min (both of those: 4 steps) on 16 vCPUs, summing to 85 min.", "Together these used 23 vCPU-hours."]}}